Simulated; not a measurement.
{"material": "amorphous Al₀.₉Hf₀.₁O₁.₅₅ on GaAs", "family": "amorphous insulators on silicon, germanium and other cubic channels", "design": {"channel": "GaAs", "host": "Al", "guest": "Hf", "share": 0.1, "nitrogen": 0}, "what": "band alignment of amorphous Al₀.₉Hf₀.₁O₁.₅₅ and GaAs(001), as the mean of 10 stacks", "method": "A stack is periodic, with two abrupt interfaces on GaAs(001), and has no native oxide, interlayer or hydrogen. No fixed charge is added. Both of the channel's faces end in Ga. The insulator has just enough extra anions to take the electrons of the faces' cut bonds. The insulator was melted and quenched between the faces by the learned potential PET-MAD, with every mass set to 25 u, under restraints that keep the channel whole, its back bonds free of anions, the anions apart and the film unpolarised. Then r²SCAN relaxed it for up to about eight steps at one k-point, with the channel's inner planes held, and lined up the two sides by the potentials at their atoms. The insulator's edges are medians over 6 cells of the glass alone, which PET-MAD quenched and r²SCAN relaxed. They are from PBE0 with 1/ε∞ of exact exchange, in one snapshot of PET-MAD's zero-point and 300 K vibrations. The channel's edges are HSE06's at r²SCAN's lattice, with the valence edge raised as spin–orbit coupling raises r²SCAN's. The code is our DFT code, but for the channel's lattice and spin–orbit shift and the glass's ε∞, which are VASP's. VASP is version 6.6.1, in our patched build r9 for the channel, and our patched build r10 for the permittivity. Stacks and cells of the glass are tested by their structures, with limits of our own, and those that fail are left out of the means. A stack fails if no chain of bonds leads through its insulator, if it holds a molecule of N₂, or if it partly crystallised. A cell of the glass fails for either of the last two reasons, and also counts as partly crystallised if neighbouring cations' bond-order vectors q₆ overlap by over 0.5 on average. One with a bond between two anions is also run in r²SCAN on 2×2×2 k-points, and fails unless it has a gap of at least 0.5 eV there. Any that fail several tests are counted under only one. The method's own check against measurements was made without these tests. PET-MAD gives forces in two ways, as the gradient of its energy and by a quicker direct prediction, which needn't agree with it. The glass alone was quenched with the gradient. The stacks, and the glasses in the method's own check against measurements, were quenched with the direct forces. On average, the middles of the stacks' films are 89% as dense as the glass. The optical permittivity is from r²SCAN in VASP.", "check_against_measurements": {"summary": "This method failed its check, against internal photoemission from one group on 12 channels and photoemission from seven groups on silicon. Between channels, a change in the insulator's conduction edge over the channel's valence edge was 0.68 eV off (root mean square), where 0.5 was allowed and predicting no change gives 0.70. A change of insulator was 0.69 eV off for electrons, against 0.64, and 0.87 for holes, against 0.92. Without silica, both were about twice as far off as predicting no change. Against internal photoemission, the conduction edges of insulators other than silica lay 0.5 eV too low on silicon, on average, and 0.5 eV too high on germanium. Barriers for holes were 0.7 eV too high on average, and Al₂O₃'s and HfO₂'s on silicon 0.9 to 2.3 eV too high. Nine of the alloy channels weren't compared, SiGe among them. The channel's gap, which the barrier for electrons subtracts, is unchecked, as are the density, the permittivity and the bonds.", "properties": {}}, "caveats": ["The potential feels no long-range field, and it sets where the ions near the interface end up, and so the interface's dipole. Melting eight pairs again in r²SCAN moved their mean barriers by up to 0.7 eV, and the standard errors leave that out.", "A stack has a gap if r²SCAN gives it over 0.3 eV at its one k-point. The others are averaged in, and the mean is unsound if they are the majority.", "By our own rule, a cell is partly crystallised if its cations' strongest Bragg peak is over half a perfect crystal's. Glassy ones have 0.15 to 0.4 of it, and some lie between.", "The hybrid's gaps of these glasses can miss those of real films by about 2 eV either way. Silica's is 9.9 eV against a measured 8.9 (Afanas'ev and Stesmans, 2000)."], "against_photoemission": "This very pair wasn't compared. In the check's Al₂O₃ on GaAs, the insulator's conduction edge over the channel's valence edge is 0.12 eV below one group's measured value, and the barrier for holes is 1.19 eV above what follows from that group's gap of the insulator. This design may miss by another amount.", "percent_of_stacks_with_a_gap": 100.0, "channel_gap_ev": 1.231, "values": {"electron_barrier_ev": 2.459, "hole_barrier_ev": 3.307, "insulator_gap_ev": 6.997, "density_g_cm3": 3.883, "optical_permittivity": 2.891}, "standard_errors_of_sampling": {"electron_barrier_ev": 0.096, "hole_barrier_ev": 0.112, "insulator_gap_ev": 0.044, "density_g_cm3": 0.053, "optical_permittivity": 0.033}, "standard_deviation_between_stacks_ev": 0.281, "with_the_glass_edges_from": {"r2scan": {"electron_barrier_ev": 1.726, "hole_barrier_ev": 1.604}, "hse06": {"electron_barrier_ev": 1.946, "hole_barrier_ev": 2.447}, "dielectric_dependent_pbe0_at_rest": {"electron_barrier_ev": 2.582, "hole_barrier_ev": 3.493}}, "tests_of_the_structures": {"stacks": {"calculated": 10, "passed": 10}, "cells_of_the_glass": {"calculated": 6, "passed": 6}}, "definitions": "The barrier for holes is the channel's valence edge less the insulator's, and that for electrons is the insulator's conduction edge less the channel's. By our own rule, the glass's valence edge passes over one filled level for every 20 anions, which in oxides usually puts it 0.2 to 0.7 eV under the highest, and with nitrogen can put it further. Its conduction edge passes over up to as many empty levels that are spread over fewer than ten atoms.", "run_times": ["r²SCAN and HSE06 on the channel's crystal in our DFT code (8 atoms): 46 s on 16 vCPUs (Intel Xeon).", "melt and quench of the insulator on the channel with PET-MAD, 10 runs (253 atoms): 1,034 to 4,592 s each on 16 vCPUs (AMD EPYC).", "r²SCAN relaxation of the stack in our DFT code, 10 runs (253 atoms): 225 to 399 s each on 16 vCPUs (AMD EPYC, Intel Xeon).", "melt, quench and vibrations of the glass with PET-MAD, on its energy's gradient, 6 runs (120 atoms): 5,559 to 5,728 s each on 4 vCPUs (AMD EPYC).", "r²SCAN relaxation of the glass in our DFT code, 6 runs (120 atoms): 136 to 316 s each on 16 vCPUs (AMD EPYC, Intel Xeon).", "levels of the glass in our DFT code, once with HSE06 and twice with dielectric-dependent PBE0, 6 runs (120 atoms): 265 to 451 s each on 16 vCPUs (AMD EPYC, Intel Xeon)."]}